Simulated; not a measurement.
{"formula": "C12H11N5O2S", "space_group": "Pc", "property": "band gap", "method": {"name": "HSE06, without phonons or spin–orbit coupling, but for the values that name the coupling", "program": "dft", "known_error": ""}, "values": {"band_gap_eV": 2.55, "gap_type": "direct", "valence_top_at": "Γ", "conduction_bottom_at": "Γ", "least_direct_gap_eV": 2.55, "band_gap_with_spin_orbit_eV": 2.55}, "structure": {"cell": {"a": 7.097, "b": 8.888, "c": 10.066, "beta": 105.77}, "sites": [["C", "2a", 0, 0.0115, 0], ["C", "2a", 0.0085, 0.1364, 0.9169], ["C", "2a", 0.262, 0.3111, 0.8763], ["C", "2a", 0.6292, 0.3928, 0.1743], ["C", "2a", 0.6754, 0.0903, 0.7844], ["C", "2a", 0.6692, 0.0313, 0.3706], ["C", "2a", 0.7653, 0.3036, 0.1326], ["C", "2a", 0.8443, 0.1754, 0.8089], ["C", "2a", 0.83, 0.0708, 0.4785], ["C", "2a", 0.8468, 0.4386, 0.3848], ["C", "2a", 0.9493, 0.2871, 0.223], ["C", "2a", 0.9936, 0.3576, 0.351], ["H", "2a", 0.0589, 0.2175, 0.1969], ["H", "2a", 0.1372, 0.3454, 0.4226], ["H", "2a", 0.1268, 0.0213, 0.5819], ["H", "2a", 0.2551, 0.2173, 0.0562], ["H", "2a", 0.3687, 0.5045, 0.1215], ["H", "2a", 0.4888, 0.4604, 0.8952], ["H", "2a", 0.5471, 0.121, 0.7028], ["H", "2a", 0.7254, 0.2497, 0.0324], ["H", "2a", 0.8239, 0.1673, 0.5421], ["H", "2a", 0.8482, 0.2745, 0.7478], ["H", "2a", 0.8725, 0.4915, 0.4856], ["O", "2a", 0.3662, 0.1028, 0.2372], ["O", "2a", 0.4737, 0.2053, 0.4393], ["N", "2a", 0.1778, 0.2233, 0.9549], ["N", "2a", 0.4073, 0.4007, 0.9487], ["N", "2a", 0.4415, 0.4167, 0.0905], ["N", "2a", 0.4927, 0.1192, 0.3483], ["N", "2a", 0.6675, 0.4568, 0.2994], ["S", "2a", 0.2018, 0.3077, 0.7031]], "relaxed_in": "r²SCAN+rVV10", "starting_structure": "a measured one from the Crystallography Open Database"}, "ground_state": {"method": "r²SCAN+rVV10", "program": "dft", "energy_above_hull_meV_per_atom": 323, "band_gap_eV": 1.74, "magnetic_order": "none"}, "notes_on_the_results": {"notes": ["Spin–orbit coupling doesn't change the gap in r²SCAN on this structure, and so is taken not to change HSE06's."]}, "run_times": {"this_property": ["HSE06 single point with band energies (62 atoms, 20 k-points, bands at 6 k-points): 71 s on 32 vCPUs (Intel Xeon).", "r²SCAN single point, 2 runs (62 atoms): 18 s (20 k-points) and 36 s (72 k-points) on 16 vCPUs (Intel Xeon).", "r²SCAN single point with band energies, 2 runs (62 atoms, 20 k-points): 20 s (bands at 5 k-points) and 50 s (bands at 68 k-points) on 16 vCPUs (Intel Xeon).", "r²SCAN+SOC single point with band energies (62 atoms, 20 k-points, with a search for the band edges over many further k-points): 3.1 min on 16 vCPUs (Intel Xeon).", "Together these used 2.0 vCPU-hours.", "Of these, the runs added for a study of the band edges with spin–orbit coupling (methods run: r²SCAN, r²SCAN+SOC) used 82 vCPU-minutes.", "A calculation may also rest on runs that weren't added for it."]}}